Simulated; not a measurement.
{"formula": "Ca2BN2Cl", "space_group": "Pnma", "property": "Seebeck coefficient against doping and temperature", "of": {"carriers": "electrons"}, "method": {"name": "Boltzmann equation at a constant relaxation time, on r²SCAN's bands with spin–orbit coupling", "program": "The DFT code and BoltzTraP2 26.3.1", "known_error": "In our only tests with gaps over 1 eV in r²SCAN, on three oxides and TiCoSb, whose gaps reach 2.2 eV, it fell short of all 14 measured coefficients, typically by a third. Our checks add no k-points between the lines that a note describes, so a value can occasionally be off by several times what they show, above all where many bands cross near an edge, as in a supercell."}, "notes": ["Each mass is that of one parabolic band with as many electrons and the same conductivity or Seebeck coefficient.", "The values without an axis are for grains of all orientations side by side.", "While one sign of carrier conducts, the coefficient depends on how the relaxation time changes with energy, and not on its length. The second set of values has scattering in proportion to the density of states, which in doped crystals missed measurements by more, nearly always falling short, and sometimes had the wrong sign.", "Doping only moves the Fermi level in the static crystal's bands, which is crude at 10²¹ per cm³. Phonon drag and polarons are left out, and whether the crystal can be so doped or so heated isn't calculated.", "The remaining notes are on the crystal's structure and ground state.", "The gap in r²SCAN is typically 20 to 30% too narrow, by our tests."], "structure": {"cell": {"a": 11.639, "b": 3.889, "c": 8.989}, "sites": [["Ca", "4c", 0.0898, 0.25, 0.1091], ["Ca", "4c", 0.17, 0.25, 0.5502], ["B", "4c", 0.3346, 0.25, 0.3185], ["N", "4c", 0.2871, 0.25, 0.1837], ["N", "4c", 0.3775, 0.25, 0.4575], ["Cl", "4c", 0.4387, 0.25, 0.8471]], "relaxed_in": "r²SCAN", "starting_structure": "a measured one from the Crystallography Open Database"}, "values": {"net_doping_per_cm3": [1e+18, 1e+19, 1e+20, 1e+21], "seebeck_coefficient_microvolt_per_K": {"300 K": [-392, -203, -64, -52], "600 K": [-485, -290, -123, -82], "900 K": [-556, -360, -186, -107]}, "seebeck_coefficient_with_scattering_by_density_of_states_microvolt_per_K": {"300 K": [-346, -161, -38, 91], "600 K": [-433, -239, -75, 64], "900 K": [-488, -292, -112, 32]}, "seebeck_coefficient_by_axis_microvolt_per_K": {"a": {"300 K": [-392, -203, -64, -52], "600 K": [-485, -290, -122, -78], "900 K": [-554, -358, -184, -100]}, "b": {"300 K": [-392, -203, -65, -62], "600 K": [-486, -292, -126, -96], "900 K": [-562, -367, -195, -124]}, "c": {"300 K": [-392, -202, -62, -37], "600 K": [-484, -288, -119, -60], "900 K": [-549, -353, -177, -84]}}, "conductivity_over_relaxation_time_1e18_per_ohm_m_s": {"300 K": [0.061, 0.6, 5.6, 32], "600 K": [0.058, 0.57, 5.3, 28], "900 K": [0.05, 0.5, 4.5, 24]}, "conductivity_over_relaxation_time_by_axis_1e18_per_ohm_m_s": {"a": {"300 K": [0.06, 0.6, 5.5, 31], "600 K": [0.057, 0.57, 5.3, 27], "900 K": [0.049, 0.49, 4.4, 23]}, "b": {"300 K": [0.071, 0.71, 6.6, 41], "600 K": [0.068, 0.68, 6.4, 37], "900 K": [0.06, 0.6, 5.5, 32]}, "c": {"300 K": [0.051, 0.5, 4.7, 24], "600 K": [0.048, 0.47, 4.4, 20], "900 K": [0.041, 0.4, 3.6, 17]}}, "fermi_level_above_the_conduction_band_bottom_eV": {"300 K": [-0.05, 0.02, 0.16, 0.46], "600 K": [-0.16, -0.04, 0.14, 0.42], "900 K": [-0.3, -0.12, 0.1, 0.37]}, "conductivity_mass_in_electron_masses": {"300 K": [0.46, 0.47, 0.5, 0.88], "600 K": [0.49, 0.49, 0.53, 1.0], "900 K": [0.56, 0.57, 0.63, 1.2]}, "seebeck_mass_in_electron_masses": {"300 K": [0.45, 0.46, 0.47, 1.8], "600 K": [0.47, 0.47, 0.5, 1.4], "900 K": [0.54, 0.55, 0.61, 1.3]}, "highest_power_factor_over_relaxation_time_1e10_W_per_m_K2_s": {"300 K": 8.7, "600 K": 19, "900 K": 27}, "doping_at_that_power_factor_per_cm3": {"300 K": 1e+21, "600 K": 1e+21, "900 K": 1e+21}, "seebeck_coefficient_at_that_power_factor_microvolt_per_K": {"300 K": -52, "600 K": -82, "900 K": -107}, "with_a_coefficient_of_at_least_100_microvolt_per_K": {"highest_power_factor_over_relaxation_time_1e10_W_per_m_K2_s": {"300 K": 2.8, "600 K": 8.1}, "doping_at_that_power_factor_per_cm3": {"300 K": 3e+19, "600 K": 2e+20}, "seebeck_coefficient_at_that_power_factor_microvolt_per_K": {"300 K": -134, "600 K": -100}}, "gap_of_these_bands_eV": 3.89}, "ground_state": {"method": "r²SCAN", "program": "dft", "energy_above_hull_meV_per_atom": 0, "magnetic_order": "none"}, "notes_on_the_results": {"notes": ["The bands have a gap of 3.89 eV, against a gap of 3.89 eV without spin–orbit coupling.", "Within 0.3 eV of their bottom, the conduction bands have minima at Γ (one valley).", "The sums count the calculated bands' states within 1.2 eV of the band edges, with BoltzTraP2's limit on the Fermi function's argument (fd._FD_XMAX) set to 60. For the second set, our script finds the mean squared velocity at each energy in bins of 0.005 meV, on up to eight randomly shifted k-meshes.", "BoltzTraP2 interpolated the bands from 298 k-points that symmetry leaves distinct, and misses further points near the edges by about 1 meV. The crystal's lattice planes lie up to 11.6 Å apart, so each k-point near a band edge was put on a line of 12 across the zone, at right angles to those planes. As a check, the sums were repeated with lines of half as many, and with a Fourier series that is smoother from one line to the next, each time with other random shifts. That changes the given tables of Seebeck coefficients and conductivities by 5% or less, with a coefficient's size taken as at least 86 μV/K and at most 500.", "The highest power factor is sought among the dopings of 10¹⁷ to 10²¹ per cm³ that give the coefficient the carriers' own sign, and leave the Fermi level within 0.5 eV of the gap. At 300, 600 and 900 K it is still rising at one of those limits. At 300 and 600 K its coefficient is under 100 μV/K in size, so the carriers' own conduction of heat would leave a poor thermoelectric."]}, "run_times": {"this_property": ["r²SCAN+SOC single point with band energies, 3 runs (24 atoms, 24 k-points): from 13 s (bands at 14 k-points) to 58 s (bands at 91 k-points) on 16 vCPUs, summing to 2.1 min.", "r²SCAN+SOC single point with band energies (24 atoms, 24 k-points, bands at 201 k-points): 2.5 min on 16 vCPUs (Intel Xeon).", "BoltzTraP2, band interpolation and Boltzmann transport, 3 runs (24 atoms, 14 bands): from 11 s to 15 s (both of those: 298 irreducible k-points) on 4 vCPUs (AMD EPYC), summing to 38 s.", "BoltzTraP2, band interpolation and search for valleys (24 atoms, 14 bands, 103 irreducible k-points): 2 s on 4 vCPUs (AMD EPYC).", "Together these used 77 vCPU-minutes."]}}